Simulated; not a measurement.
{"formula": "ZnSe", "space_group": "P6_3mc", "property": "point defect", "of": {"defect": "Se vacancy"}, "method": {"name": "DD-RSH-CAM supercell at one k-point, with the atoms held where r²SCAN left them after a search in PBEsol, and corrected for its size", "program": "VASP 6.6.1, with our DFT code for the band gap and the permittivities, and pydefect 0.10.1 for the correction", "known_error": "Seven anion vacancies' levels were 0.2 eV from measured ones on average."}, "notes": ["Charges from +2 to 0 were calculated, in a supercell of 48 atoms whose images lie 10.4 Å apart. There, at one mean-value k-point, away from Γ, VASP relaxed seven defect structures with PBEsol, and then, with r²SCAN, the best at each charge that the defect held. A relaxation stops, often at its first step in the second functional, once it is predicted to gain under 4 meV more in the first or 8 meV in the second, and that gain is counted. One that runs out of steps may have up to 50 meV left. The size correction (after Kumagai and Oba) uses a static permittivity of 9.1 to 9.6 by axis.", "VASP then ran DD-RSH-CAM on four of the defect's structures and on the perfect cell, with the atoms held. Those are the states that were stable in r²SCAN or might become so, and the hybrid hasn't tested any other charge. The valence-band top is the perfect cell's highest level, moved by r²SCAN's step from its k-point to the true top, and the gap of 3.1 eV is DD-RSH-CAM's by our DFT code. DD-RSH-CAM's share of exact exchange falls from 100% at short range to 16% at long range, which is the inverse of the crystal's electronic permittivity, and is half way between at 0.4 Å.", "The remaining notes are on the crystal's structure and ground state.", "The gap in r²SCAN is typically 20 to 30% too narrow, by our tests."], "caution": "Some of these results are doubtful; see the notes after them.", "values": {"host_band_gap_eV": 3.11, "stable_charges": null, "transition_levels": [{"charges": "+2/0", "above_valence_band_eV": 1.73, "below_conduction_band_eV": 1.39}]}, "structure": {"cell": {"a": 4, "c": 6.57}, "sites": [["Zn", "2b", "1/3", "2/3", 0], ["Se", "2b", "1/3", "2/3", 0.374]], "relaxed_in": "r²SCAN", "starting_structure": "a measured one from the Crystallography Open Database"}, "ground_state": {"method": "r²SCAN", "program": "our DFT code", "energy_above_hull_meV_per_atom": 0, "magnetic_order": "none"}, "notes_on_the_results": {"notes": ["The study in r²SCAN has these doubts. A separate search, for the crystal's doping limits, found this defect lower, with a formation energy at the valence-band top of 6.73 eV at a charge of −2. So which charges are stable isn't settled, nor is any level or energy that this undercuts. The hybrid ran only on its structures, so a level beside a charge of −2 isn't settled here either.", "As the Fermi level rises through the gap, the defect's charge seems to go from +2 to 0. (+2/0) lies 1.73 eV above the valence-band top and 1.39 eV below the conduction-band bottom. It takes more than one electron at once (negative U), and there the charge +1 lies 0.38 eV higher. No negative state was found to be stable in the gap.", "Counting from the valence-band top, the study from r²SCAN's energies, in HSE06's gap of 2.5 eV, has (+2/0) at 1.33 eV. That puts (+2/0) 1.13 eV below HSE06's conduction-band bottom.", "At a charge of +2, its 4 nearest Zn (at first 2.45 Å away) move about 0.6 Å outwards. At a charge of 0, its 4 nearest Zn (at first 2.45 Å away) move by up to 0.4 Å outwards and 0.7 Å inwards.", "At a charge of +1, DD-RSH-CAM leaves a force of 0.8 eV/Å, net of any in the perfect cell, on an atom of a localised state that misses being stable by 0.38 eV, so that state might gain up to some tenths of an eV by relaxing.", "No run was made at a negative charge, since the search stops where PBEsol shows no level of the defect's own for more electrons, so such a state isn't ruled out.", "Another form of this crystal is 4 meV per atom lower, so this one may be unstable to a distortion that this supercell can't hold."]}, "run_times": {"this_property": ["Our DFT code, r²SCAN DFPT permittivity and Born charges with their ground state (4 atoms, 196 k-points, further k-points of its own for the field's response): 24 s on 4 vCPUs (AMD EPYC).", "Our DFT code, RPA@r²SCAN dielectric matrix at one q-point with its ground state (4 atoms, 2×2×2 k-mesh, 817 empty bands, 150 eV screening cutoff): 24 s on 4 vCPUs (Intel Xeon).", "Our DFT code, DD-RSH-CAM single point (4 atoms, 144 k-points): 19 s on 16 vCPUs (AMD EPYC).", "Our DFT code, r²SCAN single point (4 atoms, 144 k-points): 6 s on 4 vCPUs (AMD EPYC).", "Our DFT code, HSE06 single point (4 atoms, 144 k-points): 9 s on 16 vCPUs (AMD EPYC).", "Our DFT code, r²SCAN single point with band energies (4 atoms, 245 k-points, bands at 4 k-points): 7 s on 4 vCPUs (AMD EPYC).", "Our DFT code, r²SCAN DFPT Γ-point phonons, permittivity and Born charges with their ground state (4 atoms, 196 k-points, further k-points of its own for the field's response): 37 s on 4 vCPUs (AMD EPYC).", "pydefect, finite-size charge corrections, 15 runs: 2 to 5 s each on 4 vCPUs, summing to 44 s.", "Its runs, timed or not, include those on the perfect crystal, and the semilocal search for the defect's structures."]}}